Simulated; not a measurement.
{"formula": "CuCo(SO4)2", "space_group": "P2_1/c", "property": "Bader charges", "method": {"name": "r²SCAN+U (U = 2.3 eV on Co), with Bader's analysis of the density", "program": "our DFT code", "known_error": "In our tests on over 100 crystals, our DFT code's and VASP's mean charges of an element differed by 0.01 e in the median, and by about 0.3 e at most, in perchlorates, where our DFT code's match a calculation with all the electrons."}, "notes": ["Sites are numbered by element in the order of the structure's list, and are given only where an element's atoms differ by 0.05 e or more.", "A Bader charge is not an oxidation state: in a salt it's usually smaller, and in an alloy it also counts how the atoms share the space.", "Our own script averages the atoms' charges, and gives any maximum of the density on a bond between two like atoms of a non-metal or metalloid to those atoms.", "The remaining notes are on the crystal's structure and ground state.", "r²SCAN+U can choose the wrong magnetic order, or give one to a crystal that really has none."], "caution": "The crystal's structure or ground state is in some doubt; see the notes after the results.", "structure": {"cell": {"a": 4.843, "b": 8.45, "c": 7.97, "beta": 122.2}, "sites": [["Cu", "2a", 0, 0, 0], ["Co", "2d", 0.5, 0, 0.5], ["S", "4e", 0.1903, 0.1828, 0.7283], ["O", "4e", 0.1201, 0.6365, 0.9486], ["O", "4e", 0.1873, 0.1379, 0.2412], ["O", "4e", 0.2355, 0.1231, 0.915], ["O", "4e", 0.4685, 0.1316, 0.716]], "relaxed_in": "r²SCAN+U (U = 2.3 eV on Co)", "starting_structure": "a guess, made by putting other elements into another crystal's structure, and relaxing or resizing it with learned potentials"}, "values": {"mean_charges_e": {"Cu": 1.34, "Co": 1.53, "S": 4.1, "O": -1.38}, "charges_of_unlike_sites_e": {"O1": -1.41, "O2": -1.35, "O3": -1.37, "O4": -1.4}, "mean_basin_volumes_Å3": {"Cu": 10.1, "Co": 9.2, "S": 3.4, "O": 13.9}}, "ground_state": {"method": "r²SCAN+U", "program": "our DFT code", "energy_above_hull_meV_per_atom": 0, "magnetic_order": "antiferromagnetic"}, "notes_on_the_results": {"notes": ["The remaining notes are on the crystal's structure and ground state.", "The crystal has moments on Cu, which has no U, and in our tests on such compounds the gap in r²SCAN+U was typically a third of HSE06's."]}, "run_times": {"this_property": ["Our DFT code, r²SCAN+U single point with Bader charges (24 atoms, 144 k-points, spin-polarised): 76 s on 16 vCPUs (AMD EPYC)."]}}